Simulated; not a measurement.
{"formula": "NbPd7Sb2", "space_group": "I4/mmm", "property": "relaxed structure and formation energy", "method": {"name": "r²SCAN", "program": "dft", "known_error": "On compounds other than oxides and halides in our tests, it missed measured formation enthalpies by 0.06 eV per atom and volumes by 1.6% on average. Its competing phases and elements may have used any of our builds. Put on one zero, their energies agreed within 0.13 meV per atom in nine of ten, but about one magnetic run in fifty ended in another state."}, "notes": ["A learned potential took the relaxation's first steps, and DFT finished it. No distortion of lower symmetry was looked for, except any that an order of spins or orbitals brings, so the crystal may be unstable against one.", "The values with spin–orbit coupling rest on a further run, with no atom moved. All the others leave it out.", "The hull is built from a list of measured and predicted phases of these elements, in the same method. Most of those were relaxed by a learned potential and then loosely by DFT, which in a few left the potential's cell as it was.", "In our tests the cohesive energies of 22 transition metals missed by 0.4 eV per atom on average, and a compound carries its elements' errors in proportion.", "The states at the Fermi level are averaged over about 0.1 eV.", "A label such as Pd1 counts that element's sites, in the structure's order.", "The formation energy is relative to bcc Nb, fcc Pd (ferromagnetic in r²SCAN, unlike the real metal; the moments lower that metal by about 10 meV per Pd atom) and rhombohedral Sb.", "Our list of phases has no other structure of this formula, so none was compared."], "values": {"formation_energy_eV_per_atom": -0.382, "energy_above_hull_meV_per_atom": 64, "cohesive_energy_eV_per_atom": 4.4, "band_gap_eV": 0.0, "states_at_fermi_level_per_eV_per_atom": 0.66, "unenhanced_sommerfeld_coefficient_mJ_per_K2_per_mol_of_atoms": 1.55, "density_g_per_cm3": 10.15, "volume_Å3_per_atom": 17.69, "magnetic_order": "none", "formation_energy_with_spin_orbit_eV_per_atom": -0.376, "band_gap_with_spin_orbit_eV": 0.0, "states_at_fermi_level_with_spin_orbit_per_eV_per_atom": 0.65, "dimensions_of_bonding": 3, "is_polar": false, "nearest_neighbours_Å": {"Pd–Sb": 2.71, "Nb–Pd": 2.77, "Pd–Pd": 2.77}, "neighbours": {"Nb": "12 Pd (8 at 2.77 and 4 at 2.80 Å) [cuboctahedron]", "Pd1": "8 Pd at 2.77 Å and 4 Nb at 2.80 Å [cuboctahedron]", "Pd2": "4 Sb at 2.71 Å and 4 Pd at 2.80 Å", "Pd3": "2 Sb at 2.71 Å, 2 Nb at 2.77 Å and 6 Pd (2 at 2.77 and 4 at 2.80 Å)", "Sb": "8 Pd at 2.71 Å [distorted cube]"}, "shortest_distances_of_other_pairs_Å": {"Nb–Nb": 3.95, "Sb–Sb": 3.95}, "lowest_mixture_of_other_formulas": [{"formula": "Pd8Sb3", "space_group": "R-3c", "share_of_atoms": 0.55, "formation_energy_eV_per_atom": -0.45, "structure_is_from": "the Materials Project"}, {"formula": "NbPd2", "space_group": "Immm", "share_of_atoms": 0.3, "formation_energy_eV_per_atom": -0.436, "structure_is_from": "the Materials Project"}, {"formula": "Pd2Sb", "space_group": "Cmc2_1", "share_of_atoms": 0.15, "formation_energy_eV_per_atom": -0.446, "structure_is_from": "the Materials Project"}], "energy_above_that_mixture_meV_per_atom": 64}, "structure": {"cell": {"a": 3.954, "c": 22.629}, "sites": [["Nb", "2a", 0, 0, 0], ["Pd", "2b", 0, 0, 0.5], ["Pd", "4d", 0, 0.5, 0.25], ["Pd", "8g", 0, 0.5, 0.086], ["Sb", "4e", 0, 0, 0.3319]], "relaxed_in": "r²SCAN", "before_relaxation": {"source": "a calculated one from the Alexandria database", "space_group": "I4/mmm", "cell": {"a": 3.981, "c": 22.917}, "sites": [["Nb", "2a", 0, 0, 0], ["Pd", "2b", 0, 0, 0.5], ["Pd", "4d", 0, 0.5, 0.25], ["Pd", "8g", 0, 0.5, 0.0863], ["Sb", "4e", 0, 0, 0.3317]]}}, "notes_on_the_results": {"notes": ["Weak moments appear on a coarse mesh of k-points, but not on the finest."]}, "run_times": {"relaxation_and_ground_state": ["The learned potential PET-MAD, first guess at the structure, which DFT may not use (10 atoms): 16 s on 4 vCPUs (AMD EPYC).", "r²SCAN single point, 6 runs (10 atoms): from 6 s (243 k-points, light settings) to 32 s (243 k-points, spin-polarised, light settings) on 4 vCPUs, summing to 1.8 min.", "r²SCAN single point, 5 runs (spin-polarised): from 18 s (20 atoms, 100 k-points, light settings) to 62 s (10 atoms, 675 k-points) on 16 vCPUs (Intel Xeon), summing to 2.8 min.", "r²SCAN relaxation, 2 runs (10 atoms, 200 k-points, spin-polarised, 5 steps): 19 to 23 s each on 16 vCPUs (Intel Xeon).", "r²SCAN single point with band energies (10 atoms, 256 k-points, bands at 119 k-points): 15 s on 16 vCPUs (Intel Xeon).", "r²SCAN single point with density of states (10 atoms, 144 k-points, 1,152-point k-mesh for the density of states): 24 s on 4 vCPUs (Intel Xeon).", "r²SCAN+SOC single point with density of states (10 atoms, 144 k-points, 1,152-point k-mesh for the density of states): 30 s on 16 vCPUs (Intel Xeon).", "Together these used 77 vCPU-minutes."]}}